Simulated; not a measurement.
{"material": "amorphous SiO₂/largely crystalline HfO₂ with an oxide layer of 50% Sm and 50% Sr", "family": "dipole layers between amorphous silica and largely crystalline hafnia", "design": {"dopant": "Sm", "codopant": "Sr", "share": 50}, "added_cations_1e14_per_cm2": {"Sm": 3.63, "Sr": 3.63}, "method": "Learned potentials made this structure. NEP89 quenched the two films, and PET-MAD relaxed them, and then, with every mass set to 25 u, melted the middle of the stack at 5000 K, held it at 3200 K for 4.5 ps, cooled it to 1400 K in 9 ps and then to 100 K, and relaxed it. r²SCAN in our DFT code at 500 eV (PAW, Γ point, dipole correction) then relaxed it for up to 12 steps, towards 0.12 eV/Å. Atoms tagged 0 stayed where the potentials put them, and those tagged 2 moved as one body. The undoped stacks' and crystalline oxides' values were calculated beforehand in our DFT code, with the same PAW files. A threshold shift is the vacuum step of a blank, which is the same stack with a layer of HfO₂, less this stack's. The learned potential is poor for open 4f shells, so it melted Y in place of Sm, and only the DFT relaxation tells the two apart. There Sm is trivalent, with its 4f electrons held in the core, so their levels are left out of the gap.", "check_against_measurements": "This method missed its check: for six elements, differences between mean shifts were 0.32 V off, where 0.25 was allowed and predicting no change gives 0.44. That supports a large change's direction, and not its size. The other quantities are unchecked. No measured shift was compared for Sm. Measured with Sr alone, in other stacks: the most negative of five caps of unknown dose (Kirsch et al., Applied Physics Letters, 2008), whose shifts were 0.25 to 0.6 V in size (Sivasubramani et al., VLSI Symposium 2007).", "limits": "There is no silicon channel, gate metal or fixed charge, and the layer was put at the interface by hand. The potentials have no explicit long-range electrostatics. PET-MAD's energies favour large dipoles more than r²SCAN's do, so it probably exaggerates differences between layers. The slab's free faces can set its gap. The melt's height is fixed by an assumed volume for each oxide, which the added thickness mostly repeats.", "note": "This is one small glass. Its step scatters from glass to glass by 0.6 to 1.2 V, depending on the layer, so only the mean of many is a prediction. A state's shares are as our DFT code divides it among the atoms, and another division would give other shares.", "caution": "Some of these results are doubtful; see the notes after them.", "zero_of_the_shifts": "The blank only adds HfO₂ to HfO₂, which should shift nothing, yet its vacuum step lies 0.26 ± 0.05 V from that of the stack with no layer, for an unknown cause. So the zero of these shifts is unsure by about that much, and those from the blank were mostly more negative than the measured ones.", "threshold_shift_of_all_cells_V": {"mean": -0.923, "standard_error": 0.067, "cells": 128, "mean_from_the_stack_with_no_layer": -0.659}, "r2SCAN": {"vacuum_step_hafnia_less_silica_eV": -0.67, "slab_gap_eV": 4.223, "highest_filled_state_shares": {"O": 0.93, "Si": 0.0, "Hf": 0.06, "Sm": 0.0, "Sr": 0.01}, "lowest_empty_state_shares": {"O": 0.49, "Si": 0.02, "Hf": 0.35, "Sm": 0.1, "Sr": 0.04}, "threshold_shift_V": -0.748, "largest_force_left_eV_per_angstrom": 1.099, "dopants": {"Sm": {"effective_coordination_number": 4.78, "oxygen_bond_angstrom": 2.315, "share_of_its_oxygens_on_Si": 0.82, "share_of_its_oxygens_on_Hf": 0.35}, "Sr": {"effective_coordination_number": 6.4, "oxygen_bond_angstrom": 2.582, "share_of_its_oxygens_on_Si": 0.38, "share_of_its_oxygens_on_Hf": 0.73}}, "Si_O_Si_bridges": 40, "oxygens_on_one_Si": 16, "O_O_bonds": 0}, "structure_from_the_learned_potentials": {"cell_angstrom": [10.5, 10.5, 29.0], "elements": "O O O O O O Si O O O O O Si Si O O Si O O Si O O Si Si O O O Si O Si Si O O O O O Si O O O Si O O Si Si Si O Si Si Si Si Si O O Si Si O O O O O Si O O Si O O O O O O O Hf O Hf Hf O Hf Hf Hf O Hf O O O O O O O Hf Hf O Hf Hf O O O O Hf O O O Hf O O O O Hf O O O O O Hf O O O Hf Hf Hf O Hf O O O Hf Hf O O O O O O O O O O Hf Hf O O O Hf O Sm O O O Sm O Sr Sr O O Sr O O Sr O O Sm Sm", "tags": "110111010000111101000011111101010110011010100010111110011111100110000001211121212222122121212111212211212112111221112111122221221122122221211122111111111111111111", "positions_angstrom": [[9.591, 3.792, 10.392], [2.45, 5.033, 16.105], [5.738, 10.232, 6.162], [3.563, 4.945, 13.826], [1.536, 1.783, 14.523], [4.499, 1.277, 10.58], [6.43, 6.566, 7.39], [10.366, 5.518, 16.114], [1.25, 0.537, 7.275], [0.655, 1.933, 5.155], [3.642, 8.702, 6.6], [6.142, 5.999, 8.912], [7.566, 4.706, 12.556], [5.026, 6.656, 9.965], [10.06, 1.307, 8.962], [5.856, 10.319, 12.014], [0.728, 7.141, 7.791], [2.278, 1.973, 9.263], [9.621, 7.134, 5.245], [8.644, 1.46, 8.13], [10.139, 5.967, 7.549], [3.02, 0.403, 5.482], [3.903, 4.868, 15.408], [1.517, 9.298, 15.538], [9.548, 7.692, 11.141], [9.438, 7.282, 13.787], [0.671, 5.7, 11.548], [1.614, 1.933, 12.905], [0.461, 9.756, 5.05], [6.042, 8.746, 12.244], [0.999, 1.764, 8.312], [4.466, 5.471, 10.882], [2.16, 6.698, 7.139], [0.977, 7.289, 9.384], [8.584, 1.53, 11.412], [4.944, 6.432, 6.676], [1.363, 0.512, 5.659], [7.743, 2.464, 9.034], [1.354, 10.43, 16.762], [7.773, 0.113, 7.903], [3.418, 0.804, 9.462], [8.379, 9.39, 5.733], [5.003, 1.637, 13.567], [7.14, 9.61, 6.79], [4.124, 10.233, 6.54], [3.674, 7.267, 7.311], [7.126, 3.772, 11.258], [10.28, 2.947, 6.14], [0.574, 7.234, 10.911], [8.604, 7.415, 12.46], [2.099, 9.823, 11.598], [8.245, 2.801, 10.526], [5.549, 8.255, 13.694], [0.056, 8.493, 7.196], [9.87, 8.713, 5.743], [4.535, 0.787, 12.231], [3.055, 9.566, 15.098], [1.482, 8.315, 11.77], [6.504, 4.291, 13.65], [9.166, 4.488, 12.876], [1.004, 0.507, 12.15], [9.252, 5.818, 6.192], [8.962, 2.128, 6.678], [5.588, 7.878, 10.943], [10.312, 4.291, 11.723], [9.746, 4.379, 5.549], [3.961, 7.389, 8.906], [6.796, 8.162, 7.454], [7.65, 5.815, 6.598], [4.055, 0.388, 8.033], [0.745, 3.134, 7.455], [2.503, 10.064, 10.056], [5.172, 6.682, 22.42], [8.628, 6.935, 20.373], [10.164, 1.15, 15.857], [9.236, 4.647, 17.488], [5.172, 2.798, 23.894], [7.08, 8.075, 19.779], [3.422, 4.094, 23.524], [1.871, 0.249, 18.805], [1.672, 2.799, 23.896], [6.923, 9.345, 23.521], [10.422, 0.315, 22.135], [6.922, 2.844, 21.939], [1.659, 8.013, 18.283], [5.174, 8.05, 23.891], [5.172, 10.49, 23.946], [8.79, 10.426, 16.654], [3.42, 2.843, 21.939], [1.452, 6.145, 17.489], [3.422, 9.344, 23.521], [9.04, 9.098, 19.126], [6.92, 4.094, 23.524], [10.418, 2.784, 19.774], [5.249, 1.754, 20.21], [1.316, 7.708, 15.809], [3.422, 0.316, 22.132], [8.941, 1.371, 14.323], [8.67, 6.68, 22.422], [10.426, 8.095, 21.935], [1.684, 1.767, 20.23], [4.574, 3.458, 15.884], [10.422, 9.342, 23.522], [1.436, 9.43, 20.198], [3.423, 5.567, 22.134], [9.363, 2.857, 16.583], [5.658, 4.412, 19.263], [1.672, 6.68, 22.419], [8.63, 1.586, 20.296], [7.318, 4.944, 17.021], [3.361, 1.566, 17.929], [8.672, 8.049, 23.892], [8.672, 10.491, 23.95], [6.916, 3.009, 19.83], [0.827, 4.182, 18.616], [6.666, 9.968, 19.248], [10.423, 2.842, 21.942], [8.45, 0.397, 18.556], [0.034, 7.876, 19.796], [5.135, 0.607, 18.461], [6.569, 7.557, 17.823], [5.173, 1.431, 22.421], [3.423, 8.094, 21.937], [1.672, 5.24, 23.947], [5.172, 5.24, 23.948], [5.634, 5.825, 17.822], [1.672, 1.43, 22.423], [8.673, 2.8, 23.896], [5.237, 7.182, 20.178], [3.52, 6.187, 18.384], [8.668, 5.24, 23.95], [6.921, 5.566, 22.134], [1.655, 6.642, 20.379], [6.926, 8.095, 21.936], [1.672, 8.049, 23.89], [6.924, 0.318, 22.133], [1.673, 10.49, 23.949], [3.218, 7.827, 19.72], [10.421, 4.094, 23.525], [10.43, 1.2, 18.447], [6.906, 1.836, 18.132], [10.048, 6.566, 18.263], [8.674, 1.432, 22.424], [10.42, 5.567, 22.136], [3.617, 1.411, 15.577], [0.23, 9.8, 14.645], [3.782, 9.647, 18.926], [7.517, 6.265, 12.126], [4.868, 8.525, 15.619], [3.061, 2.179, 12.293], [7.006, 2.678, 15.489], [3.312, 3.647, 19.595], [4.818, 6.164, 15.94], [3.401, 10.088, 12.489], [1.078, 5.834, 14.159], [8.715, 3.956, 19.396], [7.731, 8.808, 12.424], [9.255, 7.915, 16.167], [5.25, 0.127, 16.436], [0.795, 3.251, 12.437], [4.637, 3.892, 12.318], [9.242, 0.078, 12.754]]}, "structure_after_r2SCAN": {"cell_angstrom": [10.5, 10.5, 29.0], "elements": "O O O O O O Si O O O O O Si Si O O Si O O Si O O Si Si O O O Si O Si Si O O O O O Si O O O Si O O Si Si Si O Si Si Si Si Si O O Si Si O O O O O Si O O Si O O O O O O O Hf O Hf Hf O Hf Hf Hf O Hf O O O O O O O Hf Hf O Hf Hf O O O O Hf O O O Hf O O O O Hf O O O O O Hf O O O Hf Hf Hf O Hf O O O Hf Hf O O O O O O O O O O Hf Hf O O O Hf O Sm O O O Sm O Sr Sr O O Sr O O Sr O O Sm Sm", "tags": "110111010000111101000011111101010110011010100010111110011111100110000001211121212222122121212111212211212112111221112111122221221122122221211122111111111111111111", "positions_angstrom": [[9.447, 3.947, 10.198], [2.172, 4.924, 16.051], [5.738, 10.232, 6.162], [3.321, 5.259, 13.743], [0.826, 1.892, 14.426], [4.348, 1.408, 10.634], [6.43, 6.566, 7.39], [10.058, 5.427, 16.02], [1.25, 0.537, 7.275], [0.655, 1.933, 5.155], [3.642, 8.702, 6.6], [6.142, 5.999, 8.912], [7.573, 4.644, 12.476], [4.954, 6.531, 9.932], [10.059, 1.315, 8.95], [5.921, 10.144, 11.632], [0.728, 7.141, 7.791], [2.268, 1.983, 9.256], [9.621, 7.134, 5.245], [8.644, 1.46, 8.13], [10.139, 5.967, 7.549], [3.02, 0.403, 5.482], [3.613, 4.958, 15.303], [1.168, 9.252, 15.407], [9.598, 7.846, 11.197], [9.306, 7.118, 13.742], [0.571, 5.749, 11.473], [1.361, 1.976, 12.9], [0.461, 9.756, 5.05], [5.973, 8.617, 12.185], [0.999, 1.764, 8.312], [4.321, 5.305, 10.719], [2.16, 6.698, 7.139], [0.955, 7.345, 9.372], [8.633, 1.642, 11.267], [4.944, 6.432, 6.676], [1.363, 0.512, 5.659], [7.679, 2.477, 8.938], [0.964, 10.407, 16.611], [7.773, 0.113, 7.903], [3.388, 0.812, 9.447], [8.379, 9.39, 5.733], [5.273, 1.646, 13.194], [7.14, 9.61, 6.79], [4.124, 10.233, 6.54], [3.674, 7.267, 7.311], [7.043, 3.751, 11.2], [10.28, 2.947, 6.14], [0.596, 7.309, 10.913], [8.584, 7.343, 12.377], [2.156, 9.846, 11.614], [8.175, 2.883, 10.412], [5.406, 8.38, 13.664], [0.056, 8.493, 7.196], [9.87, 8.713, 5.743], [4.775, 0.657, 12.063], [2.687, 9.594, 14.939], [1.572, 8.322, 11.762], [6.507, 4.376, 13.594], [9.18, 4.328, 12.77], [1.04, 0.499, 12.112], [9.252, 5.818, 6.192], [8.962, 2.128, 6.678], [5.5, 7.648, 11.004], [10.256, 4.302, 11.525], [9.746, 4.379, 5.549], [3.961, 7.389, 8.906], [6.796, 8.162, 7.454], [7.65, 5.815, 6.598], [4.055, 0.388, 8.033], [0.745, 3.134, 7.455], [2.541, 10.054, 10.052], [4.776, 6.686, 22.254], [8.229, 6.94, 20.203], [9.748, 1.136, 15.726], [8.808, 4.658, 17.366], [4.775, 2.802, 23.727], [6.731, 8.17, 19.63], [3.025, 4.098, 23.357], [1.485, 0.286, 18.626], [1.276, 2.803, 23.729], [6.527, 9.349, 23.355], [10.026, 0.319, 21.969], [6.526, 2.848, 21.773], [1.222, 7.985, 18.14], [4.778, 8.054, 23.725], [4.775, 10.495, 23.779], [8.403, 10.344, 16.54], [3.024, 2.848, 21.772], [1.067, 6.09, 17.377], [3.026, 9.349, 23.355], [8.638, 9.166, 19.088], [6.523, 4.098, 23.357], [10.025, 2.784, 19.626], [4.842, 1.78, 20.05], [1.023, 7.661, 15.684], [3.026, 0.32, 21.965], [8.499, 1.248, 14.222], [8.274, 6.685, 22.255], [10.029, 8.099, 21.768], [1.286, 1.767, 20.078], [4.323, 3.489, 15.44], [10.026, 9.346, 23.356], [1.125, 9.427, 20.019], [3.027, 5.571, 21.968], [8.898, 2.834, 16.482], [5.245, 4.416, 19.143], [1.275, 6.684, 22.253], [8.242, 1.599, 20.135], [6.939, 5.122, 17.016], [2.946, 1.633, 17.785], [8.276, 8.054, 23.726], [8.275, 10.495, 23.784], [6.525, 3.032, 19.679], [0.451, 4.196, 18.518], [6.254, 10.045, 19.096], [10.027, 2.846, 21.775], [8.041, 0.427, 18.394], [-0.37, 7.874, 19.63], [4.732, 0.681, 18.296], [6.2, 7.716, 17.659], [4.777, 1.435, 22.254], [3.027, 8.098, 21.77], [1.275, 5.244, 23.78], [4.775, 5.244, 23.782], [5.238, 5.966, 17.874], [1.276, 1.435, 22.256], [8.277, 2.804, 23.73], [4.892, 7.177, 19.922], [3.108, 6.212, 18.286], [8.272, 5.244, 23.783], [6.524, 5.571, 21.967], [1.248, 6.651, 20.227], [6.529, 8.099, 21.769], [1.275, 8.053, 23.724], [6.528, 0.323, 21.967], [1.277, 10.494, 23.782], [2.786, 7.885, 19.554], [10.025, 4.098, 23.359], [10.047, 1.21, 18.279], [6.511, 1.884, 17.977], [9.632, 6.582, 18.094], [8.278, 1.436, 22.258], [10.023, 5.571, 21.969], [3.177, 1.497, 15.336], [-0.101, 9.734, 14.492], [3.401, 9.638, 18.626], [7.643, 6.145, 11.934], [4.591, 8.595, 15.627], [2.887, 2.244, 13.008], [6.668, 2.531, 15.321], [2.905, 3.679, 19.47], [4.491, 6.192, 15.958], [3.506, 10.151, 12.436], [0.823, 5.746, 14.1], [8.335, 3.961, 19.267], [7.622, 8.648, 12.408], [8.83, 7.853, 16.028], [4.905, 0.304, 16.266], [0.811, 3.191, 11.974], [4.49, 3.893, 12.429], [9.081, 0.022, 12.59]]}, "notes_on_the_results": {"known_limit": "Where our DFT code holds a lanthanide's 4f shell in the core, it uses pslibrary's PAW files with an added f projector. That projector was set by agreement with VASP, so a repeat in VASP isn't wholly independent. "}, "run_times": ["melt and quench of 2 cells with the learned potential PET-MAD, 64 runs (162 atoms): 2,085 to 5,682 s each on 4 vCPUs (AMD EPYC, Intel Xeon).", "r²SCAN relaxation in our DFT code, 128 runs (162 atoms): 158 to 825 s each on 16 vCPUs (AMD EPYC, Intel Xeon).", "HSE06 single point in our DFT code, 4 runs (162 atoms): 717 to 1,024 s each on 16 vCPUs (Intel Xeon)."]}